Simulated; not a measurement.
{"formula": "BaSrCu2O4", "space_group": "Amm2", "property": "altermagnetism and spin splitting", "method": {"name": "r²SCAN+U (U = 3 eV on Cu)", "program": "dft", "known_error": "Its classing of a given order agreed with a second analysis for all 137 antiferromagnets in our tests, so it is as sure as the calculated order and structure."}, "notes": ["The remaining notes are on the crystal's structure and ground state.", "In our tests on ten oxides and oxychlorides of divalent Cu, the gap in r²SCAN with a U missed measured ones by 0.4 eV on average, and was from 1.0 too narrow to 0.4 too wide.", "r²SCAN+U can choose the wrong magnetic order, or give one to a crystal that really has none."], "structure": {"cell": {"a": 3.974, "b": 3.771, "c": 16.493}, "sites": [["Ba", "2a", 0, 0, 0], ["Sr", "2b", 0.5, 0, 0.3329], ["Cu", "2a", 0, 0, 0.7291], ["Cu", "2b", 0.5, 0, 0.6072], ["O", "2a", 0, 0, 0.6152], ["O", "2a", 0, 0, 0.8433], ["O", "2b", 0.5, 0, 0.489], ["O", "2b", 0.5, 0, 0.7234]], "relaxed_in": "r²SCAN+U (U = 3 eV on Cu)", "starting_structure": "a calculated one from the Open Quantum Materials Database"}, "values": {"is_altermagnet": false, "largest_spin_moment_within_a_sphere_μB": 0.56}, "ground_state": {"method": "r²SCAN+U", "program": "dft", "energy_above_hull_meV_per_atom": 21, "magnetic_order": "antiferromagnetic"}, "notes_on_the_results": {"notes": ["In the calculated order, spins are opposed in half of the Cu1–Cu2 pairs at 2.83 Å and in all of the Cu1–Cu1 pairs at 3.77 Å. An element's sites are numbered as they come in the structure. The real crystal's pattern can be another.", "It isn't an altermagnet, since a translation takes one spin's atoms to the other's, which makes the two spins' bands the same at every k-point. None of the orders that were searched is one."]}}